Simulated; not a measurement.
{"formula": "BiNbO4", "space_group": "Pnna", "property": "electric field gradients and quadrupole couplings", "method": {"name": "r²SCAN", "program": "dft", "known_error": "In our tests on 74 crystals, 83 quadrupole couplings of various elements lay typically 10% from the measured ones, and within 25% four times in five, though small ones can be far off."}, "notes": ["The gradients are for atoms at rest. Vzz is the tensor's principal value of largest size. A coupling is the size of eQVzz/h, for the isotope's tabulated quadrupole moment Q (Stone, IAEA, INDC(NDS)-0833, 2021, and for Bi arXiv:2503.19488). A site's number counts its element's sites in the structure's order. The gradients are calculated with harder PAW data than usual, which can change the gradients at elements other than Bi by about a tenth.", "Spin–orbit coupling is left out, which can move the gradients at and beside Bi. In our tests it moved some heavy elements' by next to nothing, and Bi's in Bi₂Se₃ by over half.", "The remaining notes are on the crystal's structure and ground state.", "With spin–orbit coupling a gap in r²SCAN is usually too narrow, so it needn't be nearer the real one than the gap without."], "caution": "Some of these results are doubtful; see the notes after them.", "values": {"sites": {"Bi": {"Vzz_1e21_V_per_m2": -48.3, "asymmetry": 0.35, "Vzz_axis": "along c", "isotope": "209Bi", "quadrupole_coupling_size_MHz": 493, "highest_NQR_line_MHz": 81.4}, "Nb": {"Vzz_1e21_V_per_m2": 2.85, "asymmetry": 1.0, "isotope": "93Nb", "quadrupole_coupling_size_MHz": 22.1, "highest_NQR_line_MHz": 3.36}, "O1": {"Vzz_1e21_V_per_m2": 5.63, "asymmetry": 0.94, "isotope": "17O", "quadrupole_coupling_size_MHz": 3.48, "highest_NQR_line_MHz": 0.93}, "O2": {"Vzz_1e21_V_per_m2": 1.38, "asymmetry": 0.81, "isotope": "17O", "quadrupole_coupling_size_MHz": 0.857, "highest_NQR_line_MHz": 0.234}}}, "structure": {"cell": {"a": 5.709, "b": 11.725, "c": 5.017}, "sites": [["Bi", "4c", 0.25, 0, 0.2183], ["Nb", "4d", 0.6514, 0.25, 0.25], ["O", "8e", 0.0826, 0.0985, 0.914], ["O", "8e", 0.1426, 0.6943, 0.0041]], "relaxed_in": "r²SCAN", "starting_structure": "a measured one from the Crystallography Open Database"}, "ground_state": {"method": "r²SCAN", "program": "dft", "energy_above_hull_meV_per_atom": 0, "magnetic_order": "none"}, "notes_on_the_results": {"notes": ["By Löwdin's projections, Bi's p orbital along the axis of Vzz holds 0.65 electrons, and the two across it 0.49 each on average. These counts move charge from anions to cations, so they compare only between sites with like neighbours, and to about 0.03 electron. So small an imbalance says little about the gradient.", "Where the asymmetry is near 1, Vzz's sign and axis say little.", "The remaining notes are on the crystal's structure and ground state.", "Without spin–orbit coupling, a wide gap in r²SCAN of an oxide of Bi is typically within about 10% of the measured edge of absorption."]}, "run_times": {"this_property": ["r²SCAN single point with electric field gradients (24 atoms, 120 k-points, 800 eV cutoff): 32 s on 16 vCPUs (AMD EPYC).", "r²SCAN single point (24 atoms, 120 k-points): 8 s on 16 vCPUs (AMD EPYC).", "Together these used 11 vCPU-minutes."]}}